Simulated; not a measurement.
{"formula": "Cr2AlSi3", "space_group": "P4mm", "property": "magnetocrystalline anisotropy and orbital moments", "method": {"name": "r²SCAN with spin–orbit coupling, in the projected form, by second variation, summed by tetrahedra", "program": "dft", "known_error": "On 20 ferromagnetic metals in our tests, given their measured structures and orders, it had the measured easy direction for 16 and the anisotropy constant within a factor of two for 10, but another order can reverse its sign. r²SCAN has no unique form for spins that can tilt. On 60 random magnets with small cells, in the DFT code but with smearing, older PAW data and coarser k-meshes, the spin–orbit part in its multicollinear form, which we trust less, differed from the projected form's by a median of 21%, and had the other sign for 6. In the projected form, second variation came within 10% of self-consistent runs for 56 of the 58 of those that had both."}, "notes": ["The anisotropy is for 0 K, and includes the dipolar energy. We haven't tested the orbital moments against measurements.", "An element's sites are numbered as they come in the structure.", "The remaining notes are on the crystal's structure and ground state.", "r²SCAN puts the magnetic metals Cr, Fe and Co too low in energy beside many of their compounds, so one that has been made can seem unstable, most of all where that element is among its competing phases.", "r²SCAN can give a metal moments that are too large, or that the real one lacks, and can choose the wrong order."], "caution": "Some of these results are doubtful; see the notes after them.", "values": {"anisotropy_constant_MJ_per_m3": 0.0071, "anisotropy_energy_meV_per_magnetic_atom": 0.0016, "easy_axis": "c", "direction_is_clear_of_the_k_point_error": false, "spin_magnetisation_T": 0.16, "orbital_moments_μB": {"spins along c": {"Cr1": 0.003, "Cr2": 0.007}, "spins along a": {"Cr1": 0.011, "Cr2": 0.011}}}, "structure": {"cell": {"a": 3.059, "c": 7.769}, "sites": [["Cr", "1a", 0, 0, 0], ["Cr", "1b", 0.5, 0.5, 0.4775], ["Al", "1a", 0, 0, 0.6554], ["Si", "1a", 0, 0, 0.3295], ["Si", "1b", 0.5, 0.5, 0.1573], ["Si", "1b", 0.5, 0.5, 0.8388]], "relaxed_in": "r²SCAN", "starting_structure": "a guess, made by putting other elements into another crystal's structure, and relaxing or resizing it with learned potentials"}, "ground_state": {"method": "r²SCAN", "program": "dft", "energy_above_hull_meV_per_atom": 43, "magnetic_order": "ferromagnetic", "kind_of_order_is_decided_in_this_method": false}, "notes_on_the_results": {"notes": ["Spin–orbit coupling is added to the collinear state by second variation. In r²SCAN the spin moments within atomic spheres are Cr1 0.42, Cr2 0.76, Si1 −0.05, Si2 −0.04, Si3 −0.04 μB.", "The easy axis comes out as c. Spins at right angles to it, along a, cost 0.0016 meV per magnetic atom more, so K = 0.0071 MJ/m³, to within about 0.0331 from the k-points and how they are summed. K is too near its error, so which direction is easier isn't settled.", "In meV per magnetic atom, the energy along a less that along c is made of +0.0033 from spin–orbit coupling in second variation with smearing, +0.0002 from removing the smearing and −0.0018 from the dipolar fields between the atoms (without a sample's shape). Half the change in each element's spin–orbit energy is Cr +0.0026, Al +0.0000, Si +0.0006. That splits what two elements cause together equally between them, and would add up to the first part if second order were exact.", "Orbital moments are means over a site's atoms, projected on orthogonalised (Löwdin) atomic orbitals, in second variation, and positive where parallel to the atom's spin.", "The anisotropy field 2|K|/M would be 0.113 T and the hardness 0.60, but no field, magnetic hardness or energy product is given as a value, since K's sign isn't settled.", "The dipolar part is summed over the spin density of the run without spin–orbit coupling. It leaves out each atom's field on itself, taking an atom to be all the points that lie nearest to it. With touching spheres as the atoms, it would be −0.0017 meV per magnetic atom, in place of −0.0018.", "In its projected form, r²SCAN sees the spin density only along the direction that is being tested, so a tilt of the spins away from that direction has no exchange field.", "The finest k-mesh has 3,888 points. The directions' energies are summed on it by tetrahedra, which have no smearing but converge more slowly with the k-mesh. The density, the spin and orbital moments and the elements' shares have a Gaussian smearing of 0.1 eV. The PAW data and the cutoff, of 528 eV, are the defaults of the DFT code.", "The remaining notes are on the crystal's structure and ground state.", "The magnetic order is undecided, since the lowest states are too close to rank with confidence."]}, "run_times": {"this_property": ["r²SCAN single point (6 atoms, 486 k-points, spin-polarised): 22 s on 4 vCPUs (Intel Xeon).", "NumPy and SciPy, dipolar sum over the spin density: 4 s on 4 vCPUs (Intel Xeon).", "r²SCAN single point with force-theorem magnetic anisotropy, continued from the converged state (6 atoms, 486 k-points, 3,888-point k-mesh for the non-self-consistent bands, spin-polarised): 2.6 min on 4 vCPUs (Intel Xeon).", "Together these used 12 vCPU-minutes."]}}